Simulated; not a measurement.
{"formula": "GaTe0.364S0.636", "space_group": "P6_3/mmc", "property": "random alloy", "of": {"alloy": "GaTe1-xSx", "x": 0.636}, "method": {"name": "r²SCAN+rVV10 on a special quasirandom cell of 88 atoms, at 0 K and without the entropy of mixing; the gap is HSE06's without spin–orbit coupling, self-consistent on one k-point, plus what a dense mesh adds in the end members, and with degenerate band edges averaged", "program": "The DFT code, and icet 4.0 for the arrangement", "known_error": "In our tests on 150 semiconductors to which it gave 1 to 4 eV, HSE06 missed the measured gap by 0.3 eV on average, and was up to about 1 eV too narrow in ionic ones; in 15 alloys, mostly of tetrahedral semiconductors, its bowing was 0.2 eV off on average."}, "notes": ["The distances are means over each shared site's 3 nearest atoms."], "caution": "Some of these results are doubtful; see the notes after them.", "structure": {"cell": {"a": 3.751, "c": 16.536}, "sites": [["Ga", "4f", "1/3", "2/3", 0.1765], [{"Te": 0.364, "S": 0.636}, "4f", "1/3", "2/3", 0.6075]], "relaxed_in": "r²SCAN+rVV10", "starting_structure": "one between the relaxed GaTe and GaS, both begun in the structure of GaTe, which is a calculated one from the Materials Project"}, "values": {"band_gap_eV": 2.0, "band_gap_with_spin_orbit_eV": 1.96, "gap_type": null, "valence_top_at": "Γ", "conduction_bottom_at": "M", "least_direct_gap_eV": 2.04, "gaps_to_the_conduction_edge_at_other_points_eV": {"K": 2.15}, "bowing_at_this_x_eV": -0.84, "end_members_gaps_in_this_structure_eV": {"GaTe": 0.89, "GaS": 2.33}, "mixing_energy_meV_per_atom": 32.7, "interaction_parameter_eV_per_shared_site": 0.283, "formation_energy_eV_per_atom": -0.61, "density_g_per_cm3": 4.5, "volume_Å3_per_atom": 25.19, "volume_above_vegards_law_percent": 2.5, "mean_nearest_neighbour_distances_Å": {"Ga–Te": 2.63, "Ga–S": 2.35}}, "ground_state": {"method": "r²SCAN+rVV10", "program": "dft", "energy_above_hull_meV_per_atom": 33}, "notes_on_the_results": {"notes": ["The gap lies 0.2 eV above the line between the end members', and may be too wide by about as much, since so small a cell lacks the larger clusters that would narrow it. The bowing is in the same doubt.", "The direct and indirect gaps are too close to tell which is the smaller.", "The gap with spin–orbit coupling is HSE06's, less the 0.04 eV that the coupling takes from r²SCAN+rVV10's gap in this cell.", "The structure is the supercell's average, in GaTe's symmetry, and the atoms lie up to 0.36 Å from its sites. A learned potential took the relaxation's first steps, and DFT finished it.", "The formation energy is relative to α-Ga, orthorhombic S₈ and trigonal Te."]}, "run_times": {"this_property": ["r²SCAN+rVV10 single point, 2 runs (8 atoms, 72 k-points): 8 s and 11 s (spin-polarised) on 4 vCPUs (AMD EPYC).", "r²SCAN+rVV10 relaxation (8 atoms, 98 k-points, 7 steps): 13 s on 4 vCPUs (AMD EPYC).", "r²SCAN+rVV10 relaxation (8 atoms, 243 k-points, 5 steps): 6 s on 16 vCPUs (AMD EPYC).", "r²SCAN+rVV10 single point with band energies (8 atoms, 128 k-points, bands at 79 k-points): 7 s on 16 vCPUs (AMD EPYC).", "r²SCAN+rVV10 single point with band energies, 2 runs (8 atoms, 128 k-points): 10 s (bands at 10 k-points) and 12 s (bands at 18 k-points) on 4 vCPUs (AMD EPYC).", "r²SCAN+rVV10+SOC single point with band energies (8 atoms, 72 k-points, bands at 9 k-points): 7 s on 16 vCPUs (AMD EPYC).", "The learned potential PET-MAD, first guess at the structure, which DFT may not use (8 atoms): 18 s on 4 vCPUs (Intel Xeon).", "r²SCAN+rVV10 single point, 3 runs (8 atoms): from 13 s to 17 s (both of those: 88 k-points) on 4 vCPUs, summing to 47 s.", "r²SCAN+rVV10 relaxation (8 atoms, 98 k-points, 7 steps): 22 s on 4 vCPUs (Intel Xeon).", "r²SCAN+rVV10 relaxation, 2 runs: 8 s (8 atoms, 363 k-points, 4 steps) and 3.0 min (88 atoms, 2×2×2 k-mesh, 7 steps) on 16 vCPUs (Intel Xeon).", "r²SCAN+rVV10 single point with band energies, 4 runs (8 atoms): from 6 s (11 k-points, bands at 3 k-points) to 12 s (98 k-points, bands at 53 k-points) on 4 vCPUs, summing to 37 s.", "r²SCAN+rVV10 single point with band energies (88 atoms, 1 k-point, bands at 5 k-points): 46 s on 16 vCPUs (Intel Xeon).", "The learned potential PET-MAD, relaxations of the shaken end members, with the choice of their supercell (88 atoms): 27 s on 4 vCPUs (Intel Xeon).", "HSE06 single point with band energies, 4 runs (8 atoms, bands at 3 k-points): from 13 s (11 k-points) to 44 s (98 k-points) on 16 vCPUs, summing to 1.8 min.", "icet and the learned potential PET-MAD, search for a special quasirandom structure, and its relaxation to start DFT from (88 atoms): 69 s on 4 vCPUs (AMD EPYC).", "r²SCAN+rVV10+SOC single point with band energies, 2 runs (8 atoms, 11 k-points, bands at 3 k-points): 14 to 19 s each on 4 vCPUs.", "r²SCAN+rVV10+SOC single point with band energies (88 atoms, 1 k-point, bands at 2 k-points): 2.9 min on 16 vCPUs (Intel Xeon).", "HSE06 single point with unfolded bands (88 atoms, 1 k-point, bands at 3 k-points): 19 min on 32 vCPUs (AMD EPYC).", "Together these used 13 vCPU-hours.", "Of these, the runs added for a random alloy's supercell (methods run: r²SCAN+rVV10, a learned potential, HSE06, r²SCAN+rVV10+SOC) used 13 vCPU-hours.", "A calculation may also rest on runs that weren't added for it.", "Its runs, timed or not, include those on its pure end members."]}}